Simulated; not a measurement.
{"formula": "ZnTiO3", "space_group": "R3c", "property": "core-level shift in X-ray photoemission", "of": {"line": "O 1s", "reference": "IrO₂, in space group 136"}, "method": {"name": "r²SCAN without spin–orbit coupling, with a core electron taken out of one atom in a supercell of 80 atoms, and the valence electrons relaxed (ΔSCF). Our own script subtracts the reference crystal's result", "program": "VASP 6.6.1, with our DFT code and pydefect 0.10.1 for a charged supercell's images", "known_error": "In our tests on 16 lines of oxides with a gap, 11 shifts were 0.4 to 1.5 eV above the measured ones, by 1.1 on average, and the others, which were Ti's and those of the narrow-gap Bi₂O₂Se, were up to 0.8 below them."}, "notes": ["The hole leaves the supercell charged. The screening part includes a correction of +0.40 eV for its periodic images, with the electrons' permittivity of 5.1 to 5.7 that our DFT code gives in r²SCAN.", "Counted from the valence band's top, as the known error's measurements of such crystals are too, a shift tells as much of that top as of the atom's charge. Counted from the Fermi level, as most spectra are, the line would lie higher by up to that top's real distance from the conduction band. The top is r²SCAN's, whose error differs between kinds of state, so a small shift between two crystals with unlike tops may be the functional's.", "A positive shift is a higher binding energy than the reference's. The initial-state part is from the level's depth in the ground state, and the screening part is positive where the hole is screened less well than in the reference. Satellites, vibrations and surfaces are left out.", "The level's depth is from the crystal's own cell, and the screening part from two runs of the supercell with the same settings, with the hole and without. There the hole's atom is a species of its own, and the others may have softer PAW files.", "The reference was calculated at its measured structure.", "The remaining notes are on the crystal's structure and ground state.", "A real form can lie above another if it is made at high pressure or temperature. DFT can also misrank two forms, as r²SCAN puts rutile above anatase, and hcp Co above bcc.", "In a wide-gap oxide of Ti, V, Nb, Ta, Mo or W, the gap in r²SCAN is typically 0 to 15% below the measured edge of absorption, by our tests."], "structure": {"cell": {"a": 5.083, "c": 13.752}, "sites": [["Zn", "6a", 0, 0, 0], ["Ti", "6a", 0, 0, 0.2204], ["O", "18b", 0.0429, 0.3434, 0.2829]], "relaxed_in": "r²SCAN", "starting_structure": "a calculated one from the Materials Project"}, "values": {"binding_energy_from_the_valence_band_top_eV": 528.02, "binding_energy_shift_eV": -1.98, "initial_state_part_eV": -3.15, "screening_part_eV": 1.16, "counted_from": "the valence band's top", "reference_counted_from": "the Fermi level"}, "ground_state": {"method": "r²SCAN", "program": "our DFT code", "energy_above_hull_meV_per_atom": 35, "magnetic_order": "none"}, "notes_on_the_results": {"notes": ["The remaining notes are on the crystal's structure and ground state.", "Another structure of this formula, one from the Materials Project in space group R-3, lies 26 meV per atom below the crystal."]}, "run_times": {"this_property": ["Our DFT code, r²SCAN DFPT permittivity and Born charges with their ground state (10 atoms, 108 k-points, further k-points of its own for the field's response): 10 s on 4 vCPUs (AMD EPYC).", "pydefect, image-charge correction: 2 s on 4 vCPUs (Intel Xeon).", "Its runs, timed or not, include those on its reference."]}}